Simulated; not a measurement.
{"formula": "Ba2LuFeO6", "space_group": "Fm-3m", "property": "band gap", "method": {"name": "HSE06, without phonons or spin–orbit coupling", "program": "dft", "known_error": "In our tests on 44 magnetic insulators of 3d metals, HSE06 missed the measured gap, mostly an edge of absorption, by 0.7 eV on average, and was usually too wide."}, "notes": ["Whether the gap is direct is judged in the zone of the magnetic cell, which is twice as large as the crystal's primitive cell and folds its bands.", "The remaining notes are on the crystal's structure and ground state.", "r²SCAN+U can choose the wrong magnetic order, or give one to a crystal that really has none."], "structure": {"cell": {"a": 8.135}, "sites": [["Ba", "8c", 0.25, 0.25, 0.25], ["Lu", "4a", 0, 0, 0], ["Fe", "4b", 0.5, 0.5, 0.5], ["O", "24e", 0.2679, 0, 0]], "relaxed_in": "r²SCAN+U (U = 2.5 eV on Fe)", "starting_structure": "a calculated one from the Alexandria database"}, "values": {"band_gap_eV": 2.26, "gap_type": "indirect", "least_direct_gap_eV": 2.31, "sizes_of_the_largest_moments_within_atomic_spheres_μB": {"Fe": 2.77}}, "ground_state": {"method": "r²SCAN+U", "program": "dft", "energy_above_hull_meV_per_atom": 6, "band_gap_eV": 1.18, "magnetic_order": "antiferromagnetic"}, "run_times": {"this_property": ["HSE06 single point with band energies (20 atoms, 32 k-points, bands at 1 k-point, spin-polarised): 69 s on 16 vCPUs (Intel Xeon)."]}}